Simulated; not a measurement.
{"formula": "KCu3S2", "space_group": "C2/m", "property": "the gap's shift by zero-point motion and by warming, and its slope", "method": {"name": "the gap with temperature, starting from the crystal as relaxed in r²SCAN", "program": "VASP 6.6.1; our DFT code; the learned potential PET-OMAD; the learned potential PET-MAD", "settings": {"functional": "r2SCAN"}, "run_in": "r²SCAN", "by_quantity": ["band gap: r²SCAN's gap plus its shift to 300 K, by r²SCAN's harmonic phonons, and in part a learned potential's expansion of a structure that it relaxed and DFT didn't", "slope of the gap with temperature, zero-point shift of the gap: r²SCAN's harmonic phonons, and in part a learned potential's expansion of a structure that it relaxed and DFT didn't"], "in_general": "Second-order perturbation theory (Allen, Heine and Cardona, non-adiabatic) shifts the ground state's band edges by PBEsol's or r²SCAN's harmonic phonons, corrected for long polar waves. Thermal expansion comes from a learned potential, which relaxes the crystal itself, and its effect from the ground state's method. Anharmonicity, spin–orbit coupling and excitons are omitted. PBE's zero-point shifts mostly lie within 25% of measured ones (Miglio and others, 2020), and slopes are usually too gentle. A run that names no functional takes r²SCAN where the tool allows that for the crystal, and otherwise PBEsol. In our tests on 15 crystals, r²SCAN's zero-point shifts were 40% over measured ones at the median. PBEsol's shifts are ABINIT's or Quantum ESPRESSO 7.5's, with our own pseudopotentials. r²SCAN's are VASP's, from displaced supercells. Our scripts join the sums and work out α, the expansion, supercells' force constants and, outside ABINIT, the longest waves."}, "caution": "Some of these results are doubtful; see the notes after them.", "structure": {"cell": {"a": 14.52, "b": 3.869, "c": 8.246, "beta": 113.04}, "sites": [["K", "4i", 0.1338, 0, 0.0434], ["Cu", "4i", 0.0649, 0, 0.4115], ["Cu", "4i", 0.31, 0, 0.5799], ["Cu", "4i", 0.4061, 0, 0.3614], ["S", "4i", 0.1935, 0, 0.691], ["S", "4i", 0.4774, 0, 0.7589]], "relaxed_in": "r²SCAN", "starting_structure": "a measured one from the Crystallography Open Database"}, "values": {"zero-point_shift_of_the_gap_with_r²SCAN's_phonons_in_meV": -78, "shift_of_the_gap_at_300_K_from_the_static_crystal's_with_r²SCAN's_phonons_in_meV": -123, "change_of_the_gap_with_temperature_near_300_K_with_r²SCAN's_phonons_in_meV/K": -0.26, "change_of_the_gap_with_temperature_near_300_K_at_a_fixed_lattice_with_r²SCAN's_phonons_in_meV/K": -0.141, "zero-point_shift_of_the_gap_at_a_fixed_lattice_with_r²SCAN's_phonons_in_meV": -67, "shift_of_the_gap_at_300_K_at_a_fixed_lattice_with_r²SCAN's_phonons_in_meV": -87, "band_gap_at_300_K_with_r²SCAN's_phonons_in_eV": 0.65, "Fröhlich_coupling_α_of_the_more_strongly_coupled_carrier_with_r²SCAN's_phonons": 1.8}, "notes_on_the_results": {"notes": ["The gap with temperature, by the non-adiabatic theory of Allen, Heine and Cardona in VASP, with r²SCAN's electrons and harmonic phonons in the ground state's own cell. Between the ground state's band edges this calculation has a gap of 0.79 eV.", "At a fixed lattice, zero-point motion moves the valence edge (at the zone-boundary point k = (1, 0, −0.5)) by +35 meV and the conduction edge (at Γ) by −31, and so the gap by −67. At 300 K these are +27, −60 and −87 meV.", "For comparison, the long-range field of polar phonons alone would bind a hole by 37 meV (α = 1.8, with ⟨√m⟩² = 1.3 electron masses), and an electron by 18 meV (α = 0.85, with ⟨√m⟩² = 0.29 electron masses). That is Fröhlich's αħω, with ε∞ = 7.2, ε₀ = 12.5 and a mean polar phonon of 21 meV. The Born charges and ε∞ are by perturbation theory in our DFT code, with r²SCAN.", "The phonons' mean energy is 19 meV. The atoms' root mean square displacements along one axis at 0 and 300 K are, in pm: S 5.4 and 11.2; K 6.3 and 13.5; Cu 5.6 and 14.4.", "The thermal expansion is by the quasi-harmonic approximation to first order, in the learned potential PET-OMAD, on a structure that the potential relaxed and DFT didn't. Put on the ground state's own cell, it changes the volume by +0.80% at 0 K and +2.54% at 300 K, by which temperature it has changed a by +0.69%, b by +0.87% and c by +1.16%. In r²SCAN that moves the gap by −12 and −36 meV, with a slope of −0.119 meV/K near 300 K. A second learned potential, PET-MAD, gives its own expansion, likewise of a structure that it relaxed, by which the gap in r²SCAN moves by −15 and −49 meV, with a slope of −0.155 meV/K. Such potentials' expansions are typically 10 to 20% off measurement, and they often err on which axis expands more.", "In all, the gap lies −78 meV from the static crystal's at 0 K, and −123 meV at 300 K. Near 300 K it changes by −0.260 meV/K: −0.141 by vibrations and −0.119 by expansion. With r²SCAN's static gap of 0.77 eV, that leaves 0.65 eV at 300 K.", "The phonons were calculated in one supercell, of 96 atoms and with one wave vector for its electrons, and interpolated to a mesh of 20×20×12, with a correction for longer polar waves. Halving that mesh moves the shifts at 0 and 300 K by 15 and 6 meV, and the slope by 0.04 meV/K. The sum's broadening, of 20 meV, makes the polar phonons' part of the slope a tenth or two too steep."], "on_the_method": {"caveats": ["A second learned potential, PET-MAD, gives its own expansion, likewise of a structure that it relaxed, by which the gap in r²SCAN moves by −15 and −49 meV, with a slope of −0.155 meV/K. Such potentials' expansions are typically 10 to 20% off measurement, and they often err on which axis expands more."]}}, "run_times": {"this_calculation": ["Our DFT code, r²SCAN single point, 8 runs (12 atoms): from 13 s (108 k-points) to 21 s (200 k-points) on 4 vCPUs (AMD EPYC), summing to 2.5 min.", "Our DFT code, r²SCAN DFPT permittivity and Born charges with their ground state (12 atoms, 108 k-points, 450-point k-mesh for the density and further k-points of its own for the field's response): 3.0 min on 16 vCPUs (AMD EPYC).", "The learned potential PET-OMAD, relaxation, and quasi-harmonic phonons in supercells (12-atom unit cell): 99 s on 4 vCPUs (Intel Xeon).", "Our DFT code, r²SCAN single point with band energies, 7 runs (12 atoms, 108 k-points, bands at 35 k-points): 15 to 18 s each on 4 vCPUs (AMD EPYC), summing to 1.9 min.", "The learned potential PET-MAD, relaxation, and quasi-harmonic phonons in supercells (12-atom unit cell): 2.2 min on 4 vCPUs (Intel Xeon)."]}}